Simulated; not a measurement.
{"formula": "Zr5AlSn3", "space_group": "P6_3/mcm", "property": "electron–phonon coupling and superconductivity", "method": {"name": "Harmonic phonons and their coupling to the electrons by linear response in PBEsol, with spin–orbit coupling, and then the isotropic Eliashberg equations, with an assumed μ* of 0.13, the conventional value (arXiv:cond-mat/9604124), which we take at the phonons' root mean square energy", "program": "dft", "known_error": "In our tests on 11 heavy superconductors it gave 0.4 to 3.4 times the measured transition temperatures, and typically 0.8 times."}, "notes": ["The mesh of phonons stands for a supercell 12 Å wide. The electrons' smearing of 0.4 eV, with which the phonons were calculated, can hide a weak charge-density wave. For the sums over the Fermi surface, the phonons and their coupling were interpolated onto a much denser mesh.", "Our own script gets the gap at 0 K, which is Δ and not 2Δ, from the isotropic transition by Mitrović's fit, the coherence length from that gap, and the penetration depth from λ and the plasma energy, as means over directions for a crystal without defects.", "It's in PBEsol since we don't run r²SCAN's linear response with spin–orbit coupling."], "caution": "Some of these results are doubtful; see the notes after them.", "values": {"electron_phonon_coupling_lambda": 0.43, "lambda_by_the_element_that_moves": {"Zr": 0.24, "Al": 0.02, "Sn": 0.17}, "three_lowest_branches_share_of_lambda_percent": 15, "most_strongly_coupled_share_of_the_zone_that_gives_half_of_lambda_percent": 42, "superconducting_temperature_K": 0.43, "superconducting_temperature_at_other_mu_star_K": {"0.10": 0.9, "0.16": 0.17}, "superconducting_temperature_anisotropic_K": 0.48, "superconducting_temperature_by_mcmillans_formula_K": 0.49, "superconducting_temperature_by_allen_and_dynes_formula_K": 0.5, "superconducting_gap_meV": 0.065, "london_penetration_depth_nm": 87, "coherence_length_nm": 660, "sommerfeld_coefficient_with_phonon_enhancement_mJ_per_K2_per_mol_of_formula_units": 21, "states_of_both_spins_at_fermi_level_per_eV_per_atom": 0.68, "plasma_energy_eV": 2.7, "root_mean_square_fermi_speed_1e6_m_per_s": 0.29, "coupling_weighted_logarithmic_mean_phonon_energy_meV": 14, "coupling_weighted_root_mean_square_phonon_energy_meV": 17, "lambda_times_mean_square_phonon_energy_meV2": 130, "phonon_energy_below_which_half_of_lambda_lies_meV": 14, "highest_phonon_energy_meV": 43}, "structure": {"cell": {"a": 8.712, "c": 5.895}, "sites": [["Zr", "4d", "1/3", "2/3", 0], ["Zr", "6g", 0.2692, 0, 0.25], ["Al", "2b", 0, 0, 0], ["Sn", "6g", 0.6141, 0, 0.25]], "relaxed_in": "r²SCAN", "starting_structure": "a measured one from the Crystallography Open Database"}, "ground_state": {"method": "r²SCAN", "program": "dft", "energy_above_hull_meV_per_atom": 0, "magnetic_order": "none"}, "notes_on_the_results": {"notes": ["The values aren't for the structure given, but for the one to which it relaxes again in PBEsol without spin–orbit coupling, where its volume is 2.9% smaller.", "The density of states is averaged over much less than 0.1 eV, and a mean over that range differs from it.", "The anisotropic transition temperature is from equations that let the gap vary over the Fermi surface, and follow the density of states away from the Fermi level. At a quarter of that temperature, the middle 90% of the states at the Fermi level have gaps of 0.058 to 0.090 meV, a spread of 44% of their mean. With a transition under 1 K, that spread is unsure, and isn't among the values.", "With an eighth of the points on the mesh for the Fermi surface, λ comes out within 1%, and the transition within 0.1 K. The full mesh's density of states is within 3% of the converged one. The phonons' own mesh wasn't refined."]}, "run_times": {"this_property": ["PBEsol single point, 2 runs (18 atoms): 10 s (36 k-points) and 31 s (324 k-points) on 4 vCPUs (Intel Xeon).", "PBEsol relaxation (18 atoms, 175 k-points, 5 steps): 13 s on 16 vCPUs (AMD EPYC).", "PBEsol+SOC DFPT electron–phonon coupling with its ground state, Boltzmann resistivity and Eliashberg equations (18 atoms, 6×6×6 k-mesh, 2×2×2 q-mesh, 14×14×14 fine k- and q-mesh): 69 min on 60 vCPUs (AMD EPYC).", "Together these used 69 vCPU-hours."]}}